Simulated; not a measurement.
{"formula": "Pr3Ir4Ge13", "space_group": "Pm-3n", "property": "Mössbauer parameters", "of": {"nucleus": "193Ir"}, "method": {"name": "r²SCAN", "program": "our DFT code", "known_error": "These runs use's own PAW data, which differ from the ground state's."}, "notes": ["Spin–orbit coupling is left out, which can move the gradients at and beside Ir. In our tests it moved some heavy elements' by next to nothing, and Bi's in Bi₂Se₃ by over half.", "The remaining notes are on the crystal's structure and ground state.", "Pr is calculated as trivalent, with its 4f electrons held in the core, so their moment and levels are left out. Its PAW file is pslibrary's, regenerated with an added f projector that was set by agreement with VASP.", "The ground state's values with spin–orbit coupling are our DFT code's without it, plus the changes that VASP finds in r²SCAN, since our DFT code can't add it with our PAW files that hold 4f electrons in the core."], "structure": {"cell": {"a": 9.118}, "sites": [["Pr", "6c", 0.25, 0, 0.5], ["Ir", "8e", 0.25, 0.25, 0.25], ["Ge", "2a", 0, 0, 0], ["Ge", "24k", 0, 0.1443, 0.2991]], "relaxed_in": "r²SCAN", "starting_structure": "a calculated one from the Materials Project"}, "values": {"sites": {"Ir": {"isomer_shift_mm_per_s": -0.15, "quadrupole_splitting_mm_per_s": 1.47, "Vzz_1e21_V_per_m2": 9.52, "asymmetry": 0, "Vzz_axis": "along ⟨111⟩"}}}, "ground_state": {"method": "r²SCAN", "program": "our DFT code", "energy_above_hull_meV_per_atom": 86, "magnetic_order_without_4f_moments": "none"}, "notes_on_the_results": {"notes": ["The parameters are for atoms at rest. Velocities are for the γ ray of 73 keV. The splitting has the sign of eQVzz, for the ground level's tabulated quadrupole moment Q of +751 mb (Stone, IAEA, INDC(NDS)-0833, 2021).", "By Löwdin's projections in our DFT code, Ir's d orbitals hold 8.05 electrons, and dxy + dx²−y² − (dxz + dyz)/2 − dz² is +0.15, with z along the axis of Vzz. These counts move charge from anions to cations, so they compare only between sites with like neighbours, and to about 0.03 electron. A positive imbalance makes Vzz more positive, but uneven p orbitals, which aren't counted, often outweigh it.", "The isomer shift is against Ir metal, from the density at the nucleus by a straight line that is fitted to the measured shifts of 7 sites. So few sites make the known error itself unsure, and five of them are complex ions, which we calculated in salts of our own choice. Any hyperfine field from the 4f moments of Pr is left out."]}, "run_times": {"this_property": ["Our DFT code, r²SCAN single point with electric field gradients (40 atoms, 128 k-points): 94 s on 4 vCPUs (Intel Xeon).", "Our DFT code, r²SCAN single point with electric field gradients on a coarser k-mesh as a check (40 atoms, 5×5×5 k-mesh): 98 s on 4 vCPUs (Intel Xeon).", "Our DFT code, r²SCAN single point (40 atoms, 128 k-points): 56 s on 16 vCPUs (Intel Xeon).", "Together these used 28 vCPU-minutes."]}}